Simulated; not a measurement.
{"series": "ZnS with 4 X on cation sites, in a cell of 48 formula units, stress-free", "what_changes": "the element X", "about": "These values are gathered from the members' own records, and the series may have further members that aren't given here. A pair of members is compared in the methods that have both. The methods disagree on it if two put it in opposite orders, each by more than any stated margin, and it's otherwise too close to tell if one is within that margin. Signs are counted likewise. A percentage is null where the mean size is within the margin. Agreement between methods doesn't show that they're right.", "quantities": [{"quantity": "the wurtzite phase's gap, in eV", "methods_and_checks": ["DFT, from structures that the learned potential PET-MAD proposed. Each semilocal functional has its own relaxations, and any other method is a single point on those of r²SCAN+rVV10. The gap counts a defect's level. The nearest checks against measurements follow. The HSE06 gap, against AlScN, AlBN, AlYN and ZnMgO films: 12% off on 13 values (mark 10%); the changes are 39% off; 7 of 8 go the right way. This missed our marks."], "members": [{"member": "Mg", "r²SCAN+rVV10": 2.87, "r²SCAN": 2.87, "PBEsol": 2.23, "LDA": 2.26, "HSE06": 3.57}, {"member": "Ca", "r²SCAN+rVV10": 2.77, "r²SCAN": 2.78, "PBEsol": 2.18, "LDA": 2.2, "HSE06": 3.48}, {"member": "Cd", "r²SCAN+rVV10": 2.62, "r²SCAN": 2.63, "PBEsol": 2.02, "LDA": 2.04, "HSE06": 3.33}], "agreement": {"margin": 0.03, "all methods": {"on_each_member's_sign": {"agree": 3, "disagree": 0}, "on_each_pair's_order": {"agree": 3, "disagree": 0}}, "r²SCAN against r²SCAN+rVV10": {"on_each_member's_sign": {"agree": 3, "disagree": 0}, "on_each_pair's_order": {"agree": 3, "disagree": 0}, "mean_difference": 0.00667, "mean_absolute_difference_as_percent_of_the_mean_size": 0.2, "mean_absolute_difference_in_changes_between_members_as_percent_of_their_mean_size": 4.0}, "PBEsol against r²SCAN+rVV10": {"on_each_member's_sign": {"agree": 3, "disagree": 0}, "on_each_pair's_order": {"agree": 3, "disagree": 0}, "mean_difference": -0.61, "mean_absolute_difference_as_percent_of_the_mean_size": 22.2, "mean_absolute_difference_in_changes_between_members_as_percent_of_their_mean_size": 20.0}, "LDA against r²SCAN+rVV10": {"on_each_member's_sign": {"agree": 3, "disagree": 0}, "on_each_pair's_order": {"agree": 3, "disagree": 0}, "mean_difference": -0.587, "mean_absolute_difference_as_percent_of_the_mean_size": 21.3, "mean_absolute_difference_in_changes_between_members_as_percent_of_their_mean_size": 16.0}, "HSE06 against r²SCAN+rVV10": {"on_each_member's_sign": {"agree": 3, "disagree": 0}, "on_each_pair's_order": {"agree": 3, "disagree": 0}, "mean_difference": 0.707, "mean_absolute_difference_as_percent_of_the_mean_size": 25.7, "mean_absolute_difference_in_changes_between_members_as_percent_of_their_mean_size": 4.0}}}, {"quantity": "the barrier to uniform reversal by the layered hexagonal structure, in meV per formula unit", "methods_and_checks": ["DFT, from structures that the learned potential PET-MAD proposed. Each semilocal functional has its own relaxations, and any other method is a single point on those of r²SCAN+rVV10. A barrier is its top over the starting state, so it leaves out the larger climb from any lower structure on the way. Barriers have no measured values. The nearest checks against measurements follow, for r²SCAN+rVV10. The steepest slope of a uniform reversal's energy against its polarisation, in stress-free cells, against alloy films' coercive fields: 4.0 times as large on 9 values (mark 50%). This missed our marks. In clamped AlScN it's 6 times. Films switch by nuclei and moving walls. That slope's relative changes, against those of coercive fields: the changes are 39% off; 12 of 14 go the right way. This met our marks."], "members": [{"member": "Mg", "r²SCAN+rVV10": 323.6, "r²SCAN": 323.3, "PBEsol": 313.0, "LDA": 331.4, "HSE06": 311.9}, {"member": "Ca", "r²SCAN+rVV10": 288.6, "r²SCAN": 288.4, "PBEsol": 280.6, "LDA": 294.6, "HSE06": 281.0}, {"member": "Cd", "r²SCAN+rVV10": 333.6, "r²SCAN": 332.5, "PBEsol": 327.2, "LDA": 346.6, "HSE06": 323.2}], "agreement": {"margin": 2.0, "all methods": {"on_each_member's_sign": {"agree": 3, "disagree": 0}, "on_each_pair's_order": {"agree": 3, "disagree": 0}}, "r²SCAN against r²SCAN+rVV10": {"on_each_member's_sign": {"agree": 3, "disagree": 0}, "on_each_pair's_order": {"agree": 3, "disagree": 0}, "mean_difference": -0.533, "mean_absolute_difference_as_percent_of_the_mean_size": 0.2, "mean_absolute_difference_in_changes_between_members_as_percent_of_their_mean_size": 2.0}, "PBEsol against r²SCAN+rVV10": {"on_each_member's_sign": {"agree": 3, "disagree": 0}, "on_each_pair's_order": {"agree": 3, "disagree": 0}, "mean_difference": -8.33, "mean_absolute_difference_as_percent_of_the_mean_size": 2.6, "mean_absolute_difference_in_changes_between_members_as_percent_of_their_mean_size": 9.3}, "LDA against r²SCAN+rVV10": {"on_each_member's_sign": {"agree": 3, "disagree": 0}, "on_each_pair's_order": {"agree": 3, "disagree": 0}, "mean_difference": 8.93, "mean_absolute_difference_as_percent_of_the_mean_size": 2.8, "mean_absolute_difference_in_changes_between_members_as_percent_of_their_mean_size": 15.6}, "HSE06 against r²SCAN+rVV10": {"on_each_member's_sign": {"agree": 3, "disagree": 0}, "on_each_pair's_order": {"agree": 3, "disagree": 0}, "mean_difference": -9.9, "mean_absolute_difference_as_percent_of_the_mean_size": 3.1, "mean_absolute_difference_in_changes_between_members_as_percent_of_their_mean_size": 9.1}}}, {"quantity": "the barrier on the lowest free path found, in meV per formula unit", "methods_and_checks": ["DFT, from structures that the learned potential PET-MAD proposed. Each semilocal functional has its own relaxations, and any other method is a single point on those of r²SCAN+rVV10. A barrier is its top over the starting state, so it leaves out the larger climb from any lower structure on the way. On a free path the rows of atoms needn't reverse in step, so its barrier depends on the cell's size. The main method is r²SCAN+rVV10. The other methods have only the saddle that is highest in the main one. Barriers have no measured values. The nearest checks against measurements follow, for r²SCAN+rVV10. The steepest slope of a uniform reversal's energy against its polarisation, in stress-free cells, against alloy films' coercive fields: 4.0 times as large on 9 values (mark 50%). This missed our marks. In clamped AlScN it's 6 times. Films switch by nuclei and moving walls. That slope's relative changes, against those of coercive fields: the changes are 39% off; 12 of 14 go the right way. This met our marks."], "members": [{"member": "Mg", "r²SCAN+rVV10": 82.9, "r²SCAN": 76.4, "PBEsol": 76.1, "LDA": 84.7, "HSE06": 69.8}, {"member": "Ca", "note": "Its own record lists a doubt. In PBEsol no saddle was found near the free path's top, so it has no value there.", "r²SCAN+rVV10": 73.5, "r²SCAN": 68.6, "LDA": 75.4, "HSE06": 64.6}, {"member": "Cd", "r²SCAN+rVV10": 84.0, "r²SCAN": 77.0, "PBEsol": 76.9, "LDA": 86.0, "HSE06": 70.1}], "agreement": {"margin": 2.0, "all methods": {"on_each_member's_sign": {"agree": 3, "disagree": 0}, "on_each_pair's_order": {"agree": 2, "disagree": 0, "too_close_to_tell": 1}}, "r²SCAN against r²SCAN+rVV10": {"on_each_member's_sign": {"agree": 3, "disagree": 0}, "on_each_pair's_order": {"agree": 2, "disagree": 0, "too_close_to_tell": 1}, "mean_difference": -6.13, "mean_absolute_difference_as_percent_of_the_mean_size": 7.7, "mean_absolute_difference_in_changes_between_members_as_percent_of_their_mean_size": 20.0}, "LDA against r²SCAN+rVV10": {"on_each_member's_sign": {"agree": 3, "disagree": 0}, "on_each_pair's_order": {"agree": 2, "disagree": 0, "too_close_to_tell": 1}, "mean_difference": 1.9, "mean_absolute_difference_as_percent_of_the_mean_size": 2.4, "mean_absolute_difference_in_changes_between_members_as_percent_of_their_mean_size": 1.9}, "HSE06 against r²SCAN+rVV10": {"on_each_member's_sign": {"agree": 3, "disagree": 0}, "on_each_pair's_order": {"agree": 2, "disagree": 0, "too_close_to_tell": 1}, "mean_difference": -12.0, "mean_absolute_difference_as_percent_of_the_mean_size": 14.9, "mean_absolute_difference_in_changes_between_members_as_percent_of_their_mean_size": 47.6}, "PBEsol against r²SCAN+rVV10": {"on_each_member's_sign": {"agree": 2, "disagree": 0}, "on_each_pair's_order": {"agree": 0, "disagree": 0, "too_close_to_tell": 1}, "mean_difference": -6.95, "mean_absolute_difference_as_percent_of_the_mean_size": 8.3, "mean_absolute_difference_in_changes_between_members_as_percent_of_their_mean_size": null}}}, {"quantity": "the polarisation that reverses by the layered hexagonal structure, in μC/cm²", "methods_and_checks": ["DFT, from structures that the learned potential PET-MAD proposed. Each semilocal functional has its own relaxations, and any other method is a single point on those of r²SCAN+rVV10. The nearest checks against measurements follow, for r²SCAN+rVV10. The polarisation, against the remanent one of AlScN, AlBN, AlYN, AlGdN, GaScN and ZnMgO films: 7% off on 15 values (mark 10%); the changes are 37% off; 6 of 6 go the right way. This met our marks."], "members": [{"member": "Mg", "r²SCAN+rVV10": 63.4, "r²SCAN": 62.8, "PBEsol": 63.6, "LDA": 65.2}, {"member": "Ca", "r²SCAN+rVV10": 60.6, "r²SCAN": 60.2, "PBEsol": 61.1, "LDA": 62.5}, {"member": "Cd", "r²SCAN+rVV10": 63.1, "r²SCAN": 62.5, "PBEsol": 63.4, "LDA": 65.0}], "agreement": {"margin": 0.3, "all methods": {"on_each_member's_sign": {"agree": 3, "disagree": 0}, "on_each_pair's_order": {"agree": 2, "disagree": 0, "too_close_to_tell": 1}}, "r²SCAN against r²SCAN+rVV10": {"on_each_member's_sign": {"agree": 3, "disagree": 0}, "on_each_pair's_order": {"agree": 2, "disagree": 0, "too_close_to_tell": 1}, "mean_difference": -0.533, "mean_absolute_difference_as_percent_of_the_mean_size": 0.9, "mean_absolute_difference_in_changes_between_members_as_percent_of_their_mean_size": 7.1}, "PBEsol against r²SCAN+rVV10": {"on_each_member's_sign": {"agree": 3, "disagree": 0}, "on_each_pair's_order": {"agree": 2, "disagree": 0, "too_close_to_tell": 1}, "mean_difference": 0.333, "mean_absolute_difference_as_percent_of_the_mean_size": 0.5, "mean_absolute_difference_in_changes_between_members_as_percent_of_their_mean_size": 10.7}, "LDA against r²SCAN+rVV10": {"on_each_member's_sign": {"agree": 3, "disagree": 0}, "on_each_pair's_order": {"agree": 2, "disagree": 0, "too_close_to_tell": 1}, "mean_difference": 1.87, "mean_absolute_difference_as_percent_of_the_mean_size": 3.0, "mean_absolute_difference_in_changes_between_members_as_percent_of_their_mean_size": 3.6}}}]}